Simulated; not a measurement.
{"formula": "Li5OsO5", "space_group": "C2/m", "property": "Bader charges", "method": {"name": "r²SCAN, with Bader's analysis of the density", "program": "our DFT code", "known_error": "In our tests on over 100 crystals, our DFT code's and VASP's mean charges of an element differed by 0.01 e in the median, and by about 0.3 e at most, in perchlorates, where our DFT code's match a calculation with all the electrons."}, "notes": ["Sites are numbered by element in the order of the structure's list, and are given only where an element's atoms differ by 0.05 e or more.", "A Bader charge is not an oxidation state: in a salt it's usually smaller, and in an alloy it also counts how the atoms share the space.", "Our own script averages the atoms' charges, and gives any maximum of the density on a bond between two like atoms of a non-metal or metalloid to those atoms.", "The values leave out spin–orbit coupling.", "The remaining notes are on the crystal's structure and ground state.", "With spin–orbit coupling a gap in r²SCAN is usually too narrow, so it needn't be nearer the real one than the gap without.", "The magnetic orders were compared without spin–orbit coupling, which is strong on Os, and can change which is lowest.", "r²SCAN can choose the wrong magnetic order, or give one to a crystal that really has none."], "caution": "The crystal's structure or ground state is in some doubt; see the notes after the results.", "values": {"mean_charges_e": {"Li": 0.89, "Os": 2.33, "O": -1.36}, "charges_of_unlike_sites_e": {"O1": -1.18, "O2": -1.41, "O3": -1.4}, "mean_basin_volumes_Å3": {"Li": 3.1, "Os": 10.6, "O": 15.3}}, "structure": {"cell": {"a": 9.688, "b": 3.847, "c": 5.792, "beta": 108.29}, "sites": [["Li", "2a", 0, 0, 0], ["Li", "4i", 0.2862, 0, 0.1522], ["Li", "4i", 0.305, 0, 0.6403], ["Os", "2c", 0, 0, 0.5], ["O", "2d", 0, 0.5, 0.5], ["O", "4i", 0.1457, 0, 0.3257], ["O", "4i", 0.1539, 0, 0.8191]], "relaxed_in": "r²SCAN", "starting_structure": "a calculated one, made by putting other elements into a structure from the Materials Project or the Crystallography Open Database and relaxing it with the learned potential PET-OMat"}, "ground_state": {"method": "r²SCAN", "program": "our DFT code", "energy_above_hull_meV_per_atom": 0, "magnetic_order": "antiferromagnetic"}, "notes_on_the_results": {"notes": ["The remaining notes are on the crystal's structure and ground state.", "Without a U, the gap in r²SCAN of a compound with moments on an open d shell can be several times too narrow."]}, "run_times": {"this_property": ["Our DFT code, r²SCAN single point with Bader charges (22 atoms, 210 k-points, spin-polarised): 32 s on 16 vCPUs (Intel Xeon)."]}}